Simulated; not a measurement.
{"step": "Ta(CH3)NCl2* + H* → TaNCl2* + CH4*", "face": "ε-TaN(10-11)", "about": "Part of a network of reactions for the thermal atomic layer deposition of TaN on itself. The slab was cut from the crystal at rev-vdW-DF2's lattice (a = 5.210, c = 2.913 Å), and is 9.2 Å thick, with its lowest 58% of atoms held and N outermost. In rev-vdW-DF2 it had the lowest surface energy of 12 endings with the film's own formula, of 4 low-index faces that aren't polar, each in its smallest cell. In rev-vdW-DF2's tests of this slab with Cl, CO and an adatom, a finer k-mesh than the energies' moved an energy of adsorption by up to 0.02 eV (0.7%), a wider cell (where the site was the same) by 0.006 eV (0.3%), and more held layers by 0.03 eV (1.1%), where the percentages are of those energies' mean size. Vibrations are taken on a rigid slab, so by the reduced mass the stretch of a bond to one of its N, other than H's, can be a quarter or more too low. The film is taken to be this form of the crystal, though it may grow in another, or be amorphous.", "method": "Plane-wave PAW DFT in our DFT code. rev-vdW-DF2 made the structures and vibrations, from starts that learned potentials proposed, and r²SCAN+rVV10, optB88-vdW and RPBE are single points on those structures. optB88-vdW is close kin to rev-vdW-DF2, so their agreement shows little, and RPBE has no dispersion, so it binds large fragments too weakly. A star marks what is adsorbed. Each fragment is alone in its cell on a clean face, where a film that grows is crowded and rough. Energies are electronic, with no zero-point energy unless they say so. The slab is Ta48N48, with its lowest 56 atoms held, in a cell of 1.12 nm² by 27.5 Å, with a dipole correction. Its k-mesh is 2×2 shifted for structures and 3×3 shifted for energies, which are extrapolated from a Gaussian smearing of 0.2 eV. Each energy had a search for lower electronic states. rev-vdW-DF2's also tested for a magnet, and the other methods have spin only where it found one. Wavenumbers are with the slab held still, so by the reduced mass the stretch of a bond to one of its atoms is too low, by up to about half where that atom is much the lighter. Reactants and products are each at their lowest found, and apart, from runs that aren't among those timed here. Atoms count as bonded within 1.22 times the sum of their covalent radii plus 0.1 Å, and hollows of different stacking aren't told apart.", "search": "The learned potential PET-MAD began 18 scans and 40 guesses with the bonds half made, and refined the lowest, which it also tried at 24 other places. Another learned potential climbed from 32 copies of the lowest tops. DFT tried 4 of the lowest paths, and a lower one may exist. Moves between sites and conformers are taken to be faster than the step. One calculator jumped between all these structures, which is the likely cause of any warning on its trajectory's energy.", "known_errors": ["Against 15 barriers of small molecules on Ru, Rh, Ir and NiAl, derived from measurements (three are those of functionals that match molecular beams, one of them RPBE), the mean absolute error was 0.41 eV (46% of the mean size) in rev-vdW-DF2, 0.50 (55%) in r²SCAN+rVV10, 0.35 (39%) in optB88-vdW and 0.16 (18%) in RPBE. On average rev-vdW-DF2 put the 7 from the gas 0.56 eV (77%) too low, the 5 splittings on the surface 0.29 eV (31%) too low and the 3 recombinations 0.28 eV (22%) too high. In rev-vdW-DF2, 29 differences between them of over 0.2 eV (0.87 on average) were 58% off, and 86% had the right sign. So rev-vdW-DF2 missed our pass mark (0.2 eV and 25%, with differences under 50% off and 85% right in sign). RPBE met it. Trends between faces are barely tested. No measured case had a halogen, a precursor or a large ligand, or was on Mo or a silicide.", "In all 26 whole reactions that were checked against tabulated enthalpies (of metal halides, carbonyls and RuO₄), all four methods put the way from the gaseous precursor to the film too far uphill, by a mean 1.6 to 1.9 eV a molecule (47% to 57% of the mean size). Their spread doesn't show this error, and how it's shared among the steps is unknown.", "A random 162 steps were searched again on PET-MAD alone, about three times as hard and from another seed. In rev-vdW-DF2 its top was over 0.1 eV lower (about 14% of a typical barrier) in 24, and that much higher in 11. Only 10 of the lower ones were converged saddles that lead to the products, and those were at most 0.5 eV lower.", "As a test of the program alone, VASP made r²SCAN+rVV10 single points on the same structures for 1099 steps of smaller fragments without spin. Its barriers differed from our DFT code's by a mean 0.004 eV (0.6% of their mean size), and by at most 0.03."], "outcome": "The top is a saddle that was converged on DFT's forces, with a negative curvature along its mode. DFT relaxations from its two sides gave the structures before and after it. Those could stop at 0.05 eV/Å, so either may be a shelf and no true minimum.", "top_above_the_reactants_eV": {"rev-vdW-DF2": 1.63, "r²SCAN+rVV10": 1.82, "optB88-vdW": 1.73, "RPBE": 1.72, "range": "0.19 eV, 11% of their mean size (0.19 eV without RPBE)"}, "reaction_energy_eV": {"rev-vdW-DF2": 0.29, "r²SCAN+rVV10": 0.31, "optB88-vdW": 0.3, "RPBE": 0.13, "range": "0.18 eV, 70% of their mean size (0.02 eV without RPBE)", "signs": "agree"}, "rates": {"about": "By transition-state theory, at kT/h over the highest in free energy of the top and the two sides, with no tunnelling, diffusion or count of equivalent paths. Where two fragments meet, a constant is per site, and is to be multiplied by both coverages. The adsorbate's atoms vibrate harmonically on a rigid slab, with imaginary modes and those under 50 cm⁻¹ raised to that, which understates the entropy of what is loosely bound.", "°C": [200, 300, 400], "forward": {"rev-vdW-DF2_zero_point_change_to_the_top_eV": 0.0, "rev-vdW-DF2_prefactor_over_the_top_at_300_°C_per_s": "4.6e+12", "log10_rate_constant_per_s": {"rev-vdW-DF2": [-4.7, -1.6, 0.5], "r²SCAN+rVV10": [-6.7, -3.3, -0.9], "optB88-vdW": [-5.7, -2.5, -0.2], "RPBE": [-5.7, -2.4, -0.2], "range": [2.0, 1.7, 1.4], "range_without_RPBE": [2.0, 1.7, 1.4]}}, "backward": {"rev-vdW-DF2_zero_point_change_to_the_top_eV": -0.11, "rev-vdW-DF2_prefactor_over_the_top_at_300_°C_per_s": "8.8e+11", "log10_rate_constant_per_s": {"rev-vdW-DF2": [-1.1, 1.2, 2.8], "r²SCAN+rVV10": [-2.9, -0.3, 1.5], "optB88-vdW": [-2.1, 0.4, 2.1], "RPBE": [-3.8, -1.1, 0.9], "range": [2.7, 2.3, 1.9], "range_without_RPBE": [1.8, 1.5, 1.3]}}}, "in_rev-vdW-DF2": {"apart": {"Ta(CH3)NCl2*": "Ta to 1 N and 2 Ta; Cl to 1 Ta (×2); N to 2 Ta", "H*": "H to 2 Ta", "TaNCl2*": "Ta to 1 N and 4 Ta; Cl to 1 Ta; N to 2 Ta", "CH4*": "C to 1 Ta; H to 1 Ta"}, "along_the_path": {"before": {"eV_against_the_top_on_the_structures_mesh": -1.04, "parting_Ta1–C2_Å": 2.49, "forming_C2–H9_Å": 2.59, "bonded": "Ta to 2 N and 4 Ta; C to 1 Ta; Cl to 1 Ta; N to 2 Ta; H to 2 Ta"}, "top": {"eV_against_the_top_on_the_structures_mesh": 0.0, "parting_Ta1–C2_Å": 3.5, "forming_C2–H9_Å": 1.49, "bonded": "Ta to 2 N and 4 Ta; C to 1 Ta; Cl to 1 Ta; N to 2 Ta; H to 2 Ta"}, "after": {"eV_against_the_top_on_the_structures_mesh": -1.33, "parting_Ta1–C2_Å": 4.33, "forming_C2–H9_Å": 1.1, "bonded": "Ta to 2 N and 4 Ta; C to 1 Ta; H to 1 Ta; Cl to 1 Ta; N to 2 Ta"}}, "at_the_top": {"bonds_to_the_slab_Å": {"Ta1–N(s)": [2.1, 2.18], "Ta1–Ta(s)": [2.72, 3.31, 3.39, 3.48], "C2–Ta(s)": [2.46], "Cl7–Ta(s)": [2.73], "N8–Ta(s)": [2.06, 2.16], "H9–Ta(s)": [1.86, 2.27]}, "own_bonds_Å": {"C2–H3": 1.1, "C2–H4": 1.1, "C2–H5": 1.1, "Ta1–Cl6": 2.33, "Ta1–Cl7": 2.46, "Ta1–N8": 1.92}, "bader_charge_e": -0.91, "bader_charges_e": {"Ta1": 2.16, "C2": -0.32, "H3": 0.01, "H4": 0.02, "H5": 0.04, "Cl6": -0.59, "Cl7": -0.63, "N8": -1.41, "H9": -0.19}, "work_function_eV": {"clean": 4.28, "with_it": 4.72}, "d_band_centre_of_the_bonded_atoms_when_clean_eV": 0.94, "largest_move_of_a_slab_atom_Å": 0.19, "wavenumbers_cm-1": "1046i 52 70 88 111 124 140 147 165 174 229 273 348 356 357 469 561 717 773 934 1182 1394 1408 1724 2930 2996 3051", "structure_Å": "Ta1 0.00 0.00 1.14; C2 3.31 -0.87 1.90; H3 2.57 -1.55 2.34; H4 4.31 -1.15 2.26; H5 3.13 0.16 2.27; Cl6 -0.30 -0.91 3.27; Cl7 1.28 1.98 1.82; N8 -1.55 0.96 0.56; H9 3.68 -1.55 0.64; Ta(s) -1.21 -0.08 -1.29; Ta(s) 0.76 -2.72 -0.88; Ta(s) 0.79 2.56 -0.81; N(s) 0.87 0.48 -0.80; Ta(s) 3.00 -0.19 -0.44; N(s) -0.71 -1.67 0.10; Ta(s) -2.38 2.53 -0.48; Ta(s) 4.23 -2.71 -1.23"}}, "run_times": ["a search for a fragment's poses with the learned potential PET-MAD (104 atoms): 1,078 s on 16 vCPUs (Intel Xeon).", "a search for a step's saddles with the learned potential PET-MAD (105 atoms): 1,823 s on 16 vCPUs (AMD EPYC).", "rev-vdW-DF2 search for a saddle and its ends in our DFT code, with the learned potential PET-MAD choosing the steps, 2 runs (105 atoms): 1,695 to 2,880 s each on 16 vCPUs (Intel Xeon).", "rev-vdW-DF2 relaxation of a slab in our DFT code (96 atoms): 72 s on 16 vCPUs (AMD EPYC).", "rev-vdW-DF2 single point on a slab in our DFT code, with a search for lower electronic states, 3 runs (96 to 105 atoms): 88 to 674 s each on 16 vCPUs (AMD EPYC, Intel Xeon).", "r²SCAN+rVV10 single point on a slab in our DFT code, with a search for lower electronic states, 2 runs (96 to 105 atoms): 280 to 548 s each on 16 vCPUs (AMD EPYC).", "optB88-vdW single point on a slab in our DFT code, with a search for lower electronic states, 2 runs (96 to 105 atoms): 127 to 156 s each on 16 vCPUs (AMD EPYC, Intel Xeon).", "RPBE single point on a slab in our DFT code, with a search for lower electronic states, 2 runs (96 to 105 atoms): 103 to 318 s each on 16 vCPUs (Intel Xeon).", "searches for saddles and their ends with a learned potential, and not DFT (105 atoms): 37 s on one shared H100.", "rev-vdW-DF2 force constants of an adsorbate by finite differences in our DFT code, 2 runs (105 atoms): 638 to 1,157 s each on 16 vCPUs (AMD EPYC, Intel Xeon)."]}